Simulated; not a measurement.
{"formula": "BaPd3Te2", "space_group": "C2/m", "property": "band gap", "method": {"name": "HSE06, without phonons or spin–orbit coupling, but for the values that name the coupling", "program": "dft", "known_error": "In our tests HSE06 closed several narrow gaps, of up to 0.3 eV, and an optical one of 0.75 eV. A zero can also be false where the real crystal has a lower symmetry."}, "notes": ["The calculation keeps the crystal's symmetry, so it could miss a gap that needs orbitals or charges to order, or atoms to pair."], "values": {"band_gap_eV": 0.0, "band_gap_with_spin_orbit_eV": 0.0}, "structure": {"cell": {"a": 16.993, "b": 4.592, "c": 8.318, "beta": 115.26}, "sites": [["Ba", "4i", 0.1388, 0, 0.0755], ["Pd", "4i", 0.0561, 0, 0.4055], ["Pd", "4i", 0.3084, 0, 0.5838], ["Pd", "4i", 0.3927, 0, 0.3695], ["Te", "4i", 0.1962, 0, 0.7188], ["Te", "4i", 0.485, 0, 0.7644]], "relaxed_in": "r²SCAN", "starting_structure": "a calculated one from the Alexandria database"}, "ground_state": {"method": "r²SCAN", "program": "dft", "energy_above_hull_meV_per_atom": 104, "band_gap_eV": 0.0, "band_gap_with_spin_orbit_eV": 0.0, "magnetic_order": "none"}, "notes_on_the_results": {"notes": ["When HSE06 is made self-consistent with spin–orbit coupling, there is still no gap."]}, "run_times": {"this_property": ["HSE06 single point with band energies (12 atoms, 72 k-points, bands at 9 k-points): 92 s on 16 vCPUs (Intel Xeon).", "HSE06 single point (12 atoms, 72 k-points): 65 s on 16 vCPUs (Intel Xeon).", "r²SCAN+SOC single point with band energies (12 atoms, 96 k-points, with a search for the band edges over many further k-points): 59 s on 16 vCPUs (Intel Xeon).", "HSE06+SOC single point with band energies (12 atoms, 72 k-points, bands at 4 k-points): 13 min on 16 vCPUs (Intel Xeon).", "Together these used 4.3 vCPU-hours."]}}